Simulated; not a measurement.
{"reaction": "AlH3(NMe3) + NH3 → AlH2(NH2)(NMe3) + H2", "what": "Exchange of H in trihydrido(trimethylamine)aluminium with NH3, in the gas", "ligands": {"NMe3": "trimethylamine", "NH2": "amido"}, "about": "Each species is calculated as one uncharged molecule in vacuum, in its lowest form found, whatever its form in a real solid, liquid or vapour. Molecules are chosen to fill series, and some have never been made.", "series": ["Exchange of H in AlH3(NMe3) with a co-reactant, in the gas"], "method": {"program": "The DFT code, in Gaussian basis sets, with all electrons and scalar relativity (X2C).", "structures": "Shapes, conformers and spins were searched with the learned potential OrbMol-v2. The lowest few of each spin were then relaxed in PBE0-D3(BJ), which also gave the harmonic vibrations. That used x2c-TZVPPall on C and H, and the energies' basis on other atoms.", "energies": "Single points on those structures, each with a search for lower electronic states, in x2c-TZVPPall (quadruple zeta from K on) with added diffuse functions, and with no counterpoise correction. Open shells are unrestricted, and so is a singlet where that lowers it. Each species has the spin that is lowest in ωB97M-V, which is the main method. ωB97M(2) is a double hybrid.", "CCSD(T)": "On restricted Hartree–Fock orbitals, in x2c-TZVPPall, plus MP2's change on going to x2c-QZVPPall with added diffuse functions. Hf to Hg instead have cc-pwCVTZ-PP and cc-pwCVQZ-PP, with core potentials. The valence is correlated, with any shells just under it, and the rest is frozen. It isn't extrapolated to a complete basis.", "thermal_terms": "An ideal gas at 1 bar, of rigid rotors with PBE0-D3(BJ)'s unscaled harmonic vibrations. The entropy of modes under about 100 cm⁻¹ is damped by Grimme's formula. Only one conformer counts, so entropies and free energies of floppy molecules are rough. All the methods share these terms, and the spin–orbit shift.", "charges_and_bond_orders": "Intrinsic charges and spin populations come from the DFT code's own form of intrinsic atomic orbitals, and bond orders are Wiberg–Mayer indices in similar orbitals.", "spin_orbit_coupling": "Only degenerate radicals' first-order lowering is counted, from their PBE0 orbitals, or for a free atom from the DFT code's built-in PBE atom."}, "check_against_measurements": "This reaction counts as unchecked, as the check had too few cases like it. On 30 measured exchange enthalpies (nearly all the mean, per ligand, of replacing all of a centre's halides, methyls or hydrides with HF or water), ωB97M-V is off by a mean of 5 kJ/mol (11%), and passes the marks that were set beforehand.", "check_of_the_search": "Of 139 random reactions that were searched again, with 2.5 times the effort and other random starts, 0 of 263 species and 2 of 32 saddles came out over 4 kJ/mol lower. The largest fall in a barrier was 41 kJ/mol (13%). The reaction enthalpies moved by a mean of 0.1 kJ/mol (0.04%). That leaves out 1 whose repeat hadn't ended.", "products_less_reactants": {"enthalpy_at_298_K_kJ_per_mol": {"ωB97M-V": -66.4, "PBE0-D3(BJ)": -61.0, "r²SCAN-D4": -70.1, "ωB97M(2)": -65.2, "CCSD(T)": -68.4}, "agreement": "The 5 values agree on its sign. They span 9 kJ/mol, or 14% of ωB97M-V's.", "its_parts_kJ_per_mol": {"ωB97M-V electronic energy": -55.3, "spin–orbit shift": 0.0, "PBE0-D3(BJ) zero-point energy": -14.1, "heating to 298 K": 3.0}, "PBE0-D3(BJ)_entropy_at_298_K_J_per_mol_K": -21, "ωB97M-V_Gibbs_energy_at_1_bar_kJ_per_mol": {"298 K": -60, "500 K": -56, "700 K": -54}, "D3(BJ)_dispersion's_part_of_PBE0's_value_kJ_per_mol": -4.4}, "barrier": {"path": "One step, in the reactant's spin, in which one molecule of the co-reactant binds to the centre, and passes a hydrogen to the leaving ligand's donor atom. No other mechanism was searched, and one may be faster. Any complex of the two reactants isn't calculated here. Where a Lewis acid meets a base such as NH3 or H2O, the barrier from their complex can be higher by 100 kJ/mol or more.", "search": "It's the lowest found in 24 tries with the learned potential OrbMol-v2, refined in PBE0-D3(BJ). Only the potential's own saddle, which lies close by, was followed downhill to both sides.", "check_against_measurements": "This kind of step is unchecked, as the check had no such case. A check on 9 measured activation energies (of β-hydride elimination from alkyls of B, Al and Ga, and of the decay of SiH4, Si2H6 and GeH4) missed its marks, as only 5 gave a saddle in PBE0. With ωB97M-V added for such saddles, 9 of the same cases give one, and ωB97M-V is off by a mean of 10 kJ/mol (6.3%), and most on Si2H6, whose saddle lies under its products. Its changes between like molecules are 83% off, and too few are clear for a verdict.", "from_the_separate_reactants_to_the_saddle_without_tunnelling": {"enthalpy_at_298_K_kJ_per_mol": {"ωB97M-V": 71.6, "PBE0-D3(BJ)": 59.5, "r²SCAN-D4": 53.6, "ωB97M(2)": 77.0, "CCSD(T)": 76.1}, "agreement": "The 5 values agree on its sign. They span 23 kJ/mol, or 33% of ωB97M-V's.", "its_parts_kJ_per_mol": {"ωB97M-V electronic energy": 80.3, "spin–orbit shift": 0.0, "PBE0-D3(BJ) zero-point energy": -4.2, "heating to 298 K": -4.5}, "PBE0-D3(BJ)_entropy_at_298_K_J_per_mol_K": -143, "ωB97M-V_Gibbs_energy_at_1_bar_kJ_per_mol": {"298 K": 114, "500 K": 143, "700 K": 172}, "D3(BJ)_dispersion's_part_of_PBE0's_value_kJ_per_mol": -8.1}, "saddle_in_PBE0-D3(BJ)": {"imaginary_wavenumber_cm⁻¹": 1118, "breaking": [{"bond": "N–H", "length_Å": 1.404, "order": 0.34}, {"bond": "Al–H", "length_Å": 1.97, "order": 0.24}], "forming": [{"bond": "H–H", "length_Å": 0.971, "order": 0.47}, {"bond": "Al–N", "length_Å": 1.935, "order": 0.5}], "moving_hydrogen's_intrinsic_charge_e": 0.2, "centre's_intrinsic_charge_e": 0.77, "atoms_Å": "Al 0.000 0.000 0.000; H -0.098 1.549 -1.214; H 1.481 -0.431 0.441; H -1.384 -0.409 0.701; C -1.071 2.524 1.253; N 0.134 1.701 1.330; C 0.250 1.116 2.666; C 1.318 2.506 1.037; H -1.154 2.947 0.252; H -1.036 3.337 1.988; H -1.943 1.899 1.444; H 0.325 1.899 3.428; H -0.627 0.500 2.864; H 1.138 0.486 2.704; H 1.227 2.929 0.037; H 1.429 3.318 1.765; H 2.200 1.867 1.069; N -0.169 -0.675 -1.806; H -0.151 0.727 -1.728; H 0.613 -1.116 -2.268; H -1.029 -1.104 -2.118"}}, "rates": {"method": "Transition-state theory for this one path, with no tunnelling or recrossing, for a free precursor molecule in 100 Pa of the co-reactant. It's capped where the step or its reverse would outrun the collisions of hard spheres 5 Å across. Where the two bind by over about 90 kJ/mol, most of the precursor can be held as their complex, and reacts more slowly than this. It's the forward rate alone, in the high-pressure limit, so a small molecule at a reactor's pressure can be far slower, and a surface far faster. The rates aren't checked against measurements, and an error of 10 kJ/mol changes one 8-fold at 300 °C. The methods share their entropies, whose error can be tenfold too, and isn't in the spread.", "200 °C": {"log10_of_the_rate_per_s": {"ωB97M-V": -5.4, "PBE0-D3(BJ)": -4.1, "r²SCAN-D4": -3.4, "ωB97M(2)": -6.0, "CCSD(T)": -5.9}, "spread_across_methods_in_powers_of_ten": 2.6, "in_ωB97M-V": {"set_by": "the saddle", "ΔH_kJ_per_mol": 72, "log10_of_the_prefactor_of_exp(−ΔH/RT)_per_s": 2.6}}, "300 °C": {"log10_of_the_rate_per_s": {"ωB97M-V": -4.0, "PBE0-D3(BJ)": -2.9, "r²SCAN-D4": -2.3, "ωB97M(2)": -4.5, "CCSD(T)": -4.4}, "spread_across_methods_in_powers_of_ten": 2.1, "in_ωB97M-V": {"set_by": "the saddle", "ΔH_kJ_per_mol": 73, "log10_of_the_prefactor_of_exp(−ΔH/RT)_per_s": 2.7}}, "400 °C": {"log10_of_the_rate_per_s": {"ωB97M-V": -2.9, "PBE0-D3(BJ)": -2.0, "r²SCAN-D4": -1.5, "ωB97M(2)": -3.3, "CCSD(T)": -3.3}, "spread_across_methods_in_powers_of_ten": 1.8, "in_ωB97M-V": {"set_by": "the saddle", "ΔH_kJ_per_mol": 74, "log10_of_the_prefactor_of_exp(−ΔH/RT)_per_s": 2.8}}}, "species": [{"species": "AlH3(NMe3)", "name": "trihydrido(trimethylamine)aluminium", "formula": "C3H12AlN", "spin": "singlet", "starts_relaxed": {"by the learned potential": 32, "by DFT, until clearly higher": 1}, "in_PBE0-D3(BJ)": {"bonds_to_the_centre": [{"ligand": "H", "count": 3, "distances_Å": {"Al–H": 1.604}, "bond_order": 0.91, "relaxed_force_constant_N_per_m": 191, "ligand's_intrinsic_charge_e": -0.26}, {"ligand": "NMe3", "count": 1, "distances_Å": {"Al–N": 2.051}, "bond_order": 0.41, "relaxed_force_constant_N_per_m": 120, "ligand's_intrinsic_charge_e": 0.27}], "angles_degrees": {"H–Al–H": [117], "H–Al–N": [100]}, "centre's_charge_e": {"intrinsic": 0.51, "Bader": 2.27}, "dipole_moment_D": 5.13, "highest_filled_level_eV": -7.35, "orbital_gap_eV": 6.91, "zero_point_energy_kJ_per_mol": 377.9, "entropy_at_298_K_J_per_mol_K": 344, "strongest_harmonic_infrared_bands_[cm⁻¹,km/mol]": [[761, 884], [1500, 46], [1825, 623], [1844, 48], [3034, 98]], "atoms_Å": "Al 0.000 0.000 0.000; H -0.174 0.945 -1.284; H 1.366 -0.833 0.115; H -1.328 -0.677 0.594; C -0.821 2.321 1.496; N 0.338 1.425 1.436; C 0.528 0.757 2.728; C 1.543 2.181 1.077; H -0.963 2.790 0.523; H -0.671 3.095 2.257; H -1.710 1.741 1.739; H 0.712 1.493 3.518; H -0.365 0.181 2.967; H 1.376 0.077 2.659; H 1.395 2.650 0.105; H 1.751 2.952 1.827; H 2.389 1.498 1.013"}}, {"species": "NH3", "name": "ammonia", "formula": "H3N", "smiles": "N", "spin": "singlet"}, {"species": "AlH2(NH2)(NMe3)", "name": "amidodihydrido(trimethylamine)aluminium", "formula": "C3H13AlN2", "spin": "singlet", "starts_relaxed": {"by the learned potential": 48, "by DFT, until clearly higher": 1}, "in_PBE0-D3(BJ)": {"bonds_to_the_centre": [{"ligand": "H", "count": 2, "distances_Å": {"Al–H": 1.605}, "bond_order": 0.88, "relaxed_force_constant_N_per_m": 189, "ligand's_intrinsic_charge_e": -0.28}, {"ligand": "NH2", "count": 1, "distances_Å": {"Al–N": 1.81}, "bond_order": 0.84, "relaxed_force_constant_N_per_m": 287, "ligand's_intrinsic_charge_e": -0.46}, {"ligand": "NMe3", "count": 1, "distances_Å": {"Al–N": 2.062}, "bond_order": 0.36, "relaxed_force_constant_N_per_m": 109, "ligand's_intrinsic_charge_e": 0.24}], "angles_degrees": {"H–Al–H": [120], "H–Al–N": [98, 116], "N–Al–N": [103]}, "centre's_charge_e": {"intrinsic": 0.77, "Bader": 2.35}, "dipole_moment_D": 4.19, "highest_filled_level_eV": -6.44, "orbital_gap_eV": 6.1, "zero_point_energy_kJ_per_mol": 428.0, "entropy_at_298_K_J_per_mol_K": 385, "strongest_harmonic_infrared_bands_[cm⁻¹,km/mol]": [[724, 352], [774, 263], [1820, 326], [1832, 144], [3031, 111]], "atoms_Å": "Al 0.000 0.000 0.000; H -0.512 0.895 -1.230; H 0.268 0.674 1.432; N -0.606 -1.706 0.036; H -1.229 -2.071 -0.666; H -0.772 -2.200 0.898; C 2.669 -1.038 0.385; N 1.964 -0.208 -0.595; C 1.992 -0.853 -1.911; C 2.570 1.123 -0.667; H 2.174 -2.007 0.443; H 2.623 -0.557 1.361; H 3.716 -1.174 0.093; H 3.024 -0.984 -2.254; H 1.503 -1.824 -1.835; H 1.446 -0.237 -2.624; H 2.514 1.595 0.314; H 3.617 1.057 -0.981; H 2.015 1.732 -1.381"}}, {"species": "H2", "name": "hydrogen", "formula": "H2", "smiles": "[H][H]", "spin": "singlet"}], "run_times": ["search over shapes, conformers and spins, with the learned potential OrbMol-v2, 4 runs (2 to 19 atoms): 10 to 88 s each on 4 vCPUs (AMD EPYC, Intel Xeon).", "PBE0-D3(BJ) relaxations and vibrations, in the DFT code, 2 runs (17 to 19 atoms): 55 to 68 s each on 8 vCPUs (AMD EPYC).", "single points in four functionals, with PBE0's charges and bond orders, in the DFT code, 3 runs (17 to 21 atoms): 51 to 76 s each on 8 vCPUs (AMD EPYC).", "PBE0-D3(BJ) relaxations and vibrations, in the DFT code, 2 runs (2 to 4 atoms): 3 to 7 s each on 4 vCPUs (AMD EPYC).", "single points in four functionals, with PBE0's charges and bond orders, in the DFT code, 2 runs (2 to 4 atoms): 10 to 15 s each on 4 vCPUs (AMD EPYC).", "CCSD(T) in a triple-zeta basis, and MP2 in a quadruple-zeta one, in the DFT code, 3 runs (17 to 21 atoms): 55 to 212 s each on 16 vCPUs (AMD EPYC).", "CCSD(T) in a triple-zeta basis, and MP2 in a quadruple-zeta one, in the DFT code, 2 runs (2 to 4 atoms): 3 s each on 4 vCPUs (AMD EPYC).", "search for the saddle point, with the learned potential OrbMol-v2 (21 atoms): 302 s on 4 vCPUs (AMD EPYC).", "PBE0-D3(BJ) saddle search and vibrations, in the DFT code (21 atoms): 92 s on 8 vCPUs (AMD EPYC)."]}